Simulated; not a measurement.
{"formula": "AgCr2S4", "space_group": "Fd-3m", "property": "shifts of the vibrations at Γ with pressure", "method": {"name": "harmonic modes at Γ, from force constants by displacements in r²SCAN, in cells with 2% less and more volume, with the shape and atoms relaxed, in the same magnetic order", "program": "The DFT code, with our own scripts for the modes and their slopes", "known_error": "In our only test on a metal, Sb, the slope was nearly twice the measured one, while in 14 insulators without moments, half of 62 measured slopes, all under 10 cm⁻¹ per GPa, were met within 0.4."}, "notes": ["A Grüneisen parameter is −d ln ν/d ln V, and a slope is that times the frequency over the bulk modulus, both at zero pressure and 0 K.", "In our tests, two codes' Grüneisen parameters differed by up to 0.15 for lines above 170 cm⁻¹, and mostly by up to 0.4 for those from 90 to 150, and none under 90 was compared. For a line near 90 cm⁻¹ that pressure softens fast, they were −5.9 and −4.4.", "In our tests on 20 non-magnetic metals in r²SCAN, 1.5 times the k-points along each axis changed the highest line's Grüneisen parameter by 3% or less in 18, and by 10 and 14% in the other two.", "The k-points can move a metal's low modes far: in our tests a denser mesh raised one by half in one metal, and made a large imaginary one real in another.", "The remaining notes are on the crystal's structure and ground state.", "Without a U, r²SCAN can turn an insulating sulfide or selenide with moments into a metal, as r²SCAN did GaV₄S₈ in our tests, though most such metals had no gap in HSE06 either.", "r²SCAN can give a metal moments that are too large, or that the real one lacks, and can choose the wrong order."], "caution": "Some of these results are doubtful; see the notes after them.", "values": {"highest_mode_slope_cm-1_per_GPa": 6.6, "highest_mode_gruneisen_parameter": 1.54, "least_gruneisen_parameter_of_modes_from_50_cm-1": -0.2, "modes": [{"frequency_cm-1": 91, "symmetry": "T2g", "allowed_in": "Raman", "gruneisen_parameter": 1.6, "slope_cm-1_per_GPa": 1.7, "kinetic_energy_and_motion": "Ag 94%"}, {"frequency_cm-1": 92, "symmetry": "T1u", "allowed_in": "infrared", "gruneisen_parameter": 0.2, "slope_cm-1_per_GPa": 0.2, "kinetic_energy_and_motion": "Ag 50%, Cr 26%, S 24%"}, {"frequency_cm-1": 123, "symmetry": "T2u", "allowed_in": "neither Raman nor infrared", "gruneisen_parameter": -0.2, "slope_cm-1_per_GPa": -0.3, "kinetic_energy_and_motion": "Cr 62%, S 38%"}, {"frequency_cm-1": 164, "symmetry": "Eu", "allowed_in": "neither Raman nor infrared", "gruneisen_parameter": 0.1, "slope_cm-1_per_GPa": 0.2, "kinetic_energy_and_motion": "Cr 85%"}, {"frequency_cm-1": 209, "symmetry": "T1u", "allowed_in": "infrared", "gruneisen_parameter": 1.53, "slope_cm-1_per_GPa": 3.7, "kinetic_energy_and_motion": "Cr 64%, S 20%, Ag 16%"}, {"frequency_cm-1": 230, "symmetry": "T1g", "allowed_in": "neither Raman nor infrared", "gruneisen_parameter": 1.28, "slope_cm-1_per_GPa": 3.4, "kinetic_energy_and_motion": "S 100%"}, {"frequency_cm-1": 242, "symmetry": "A2u", "allowed_in": "neither Raman nor infrared", "gruneisen_parameter": 1.14, "slope_cm-1_per_GPa": 3.2, "kinetic_energy_and_motion": "Cr 87%"}, {"frequency_cm-1": 243, "symmetry": "Eg", "allowed_in": "Raman", "gruneisen_parameter": 1.19, "slope_cm-1_per_GPa": 3.3, "kinetic_energy_and_motion": "S 100%"}, {"frequency_cm-1": 266, "symmetry": "T2g", "allowed_in": "Raman", "gruneisen_parameter": 1.44, "slope_cm-1_per_GPa": 4.4, "kinetic_energy_and_motion": "S 98%"}, {"frequency_cm-1": 269, "symmetry": "Eu", "allowed_in": "neither Raman nor infrared", "gruneisen_parameter": 1.76, "slope_cm-1_per_GPa": 5.5, "kinetic_energy_and_motion": "S 85%; stretches Cr–S"}, {"frequency_cm-1": 270, "symmetry": "T2u", "allowed_in": "neither Raman nor infrared", "gruneisen_parameter": 1.62, "slope_cm-1_per_GPa": 5.0, "kinetic_energy_and_motion": "S 62%, Cr 38%; stretches Cr–S"}, {"frequency_cm-1": 275, "symmetry": "T1u", "allowed_in": "infrared", "gruneisen_parameter": 1.49, "slope_cm-1_per_GPa": 4.7, "kinetic_energy_and_motion": "Cr 51%, S 49%; stretches Cr–S"}, {"frequency_cm-1": 326, "symmetry": "T2g", "allowed_in": "Raman", "gruneisen_parameter": 1.74, "slope_cm-1_per_GPa": 6.5, "kinetic_energy_and_motion": "S 96%; stretches Ag–S and Cr–S"}, {"frequency_cm-1": 334, "symmetry": "T1u", "allowed_in": "infrared", "gruneisen_parameter": 1.74, "slope_cm-1_per_GPa": 6.7, "kinetic_energy_and_motion": "S 69%, Cr 30%; stretches Cr–S"}, {"frequency_cm-1": 367, "symmetry": "A2u", "allowed_in": "neither Raman nor infrared", "gruneisen_parameter": 1.8, "slope_cm-1_per_GPa": 7.6, "kinetic_energy_and_motion": "S 87%; stretches Cr–S and Ag–S"}, {"frequency_cm-1": 369, "symmetry": "A1g", "allowed_in": "Raman", "gruneisen_parameter": 1.54, "slope_cm-1_per_GPa": 6.6, "kinetic_energy_and_motion": "S 100%; stretches Ag–S and Cr–S"}], "bulk_modulus_GPa": 87}, "structure": {"origin_choice": 2, "cell": {"a": 10.142}, "sites": [["Ag", "8a", 0.125, 0.125, 0.125], ["Cr", "16d", 0.5, 0.5, 0.5], ["S", "32e", 0.2641, 0.2641, 0.2641]], "relaxed_in": "r²SCAN", "starting_structure": "a calculated one from the Materials Project"}, "ground_state": {"method": "r²SCAN", "program": "dft", "energy_above_hull_meV_per_atom": 5, "magnetic_order": "ferromagnetic"}, "notes_on_the_results": {"notes": ["If it's really a metal, free electrons largely hide the infrared lines.", "A separate calculation of its harmonic spectrum, by frozen waves, found no imaginary mode at its own wavevectors.", "The remaining notes are on the crystal's structure and ground state.", "Learned potentials relaxed some other structures of this formula and put them higher, and DFT didn't calculate them, so one may still be lower."]}, "run_times": {"this_property": ["r²SCAN relaxation in a fixed cell, 3 runs (14 atoms, 7×7×7 k-mesh, spin-polarised): from 10 s (1 step) to 16 s (3 steps) on 16 vCPUs (AMD EPYC), summing to 41 s.", "r²SCAN finite-difference Γ-point phonons with their ground state, 3 runs (14 atoms, 7×7×7 k-mesh, spin-polarised): 4.0 to 4.9 min each on 16 vCPUs (Intel Xeon), summing to 14 min.", "Together these used 3.9 vCPU-hours."]}}